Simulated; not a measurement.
{"formula": "CaLa3Si8", "space_group": "P-4m2", "property": "orbital make-up of the electronic states", "method": {"name": "r²SCAN, with Löwdin's projections of the states", "program": "our DFT code", "known_error": "In our tests on 61 crystals, our DFT code and VASP agreed within 0.05 eV on a centre and 1 point on a share nine times in ten, but another choice of orbitals often changes a share by 10 to 60% of itself, and typically moves a centre by 0.1 eV, or by 0.3 for an early metal's d and 0.7 for a metal's p."}, "notes": ["Our DFT code projects the states on free atoms' orbitals, made orthogonal by Löwdin's method, and our own script averages over energy, so counts and shares are approximate.", "A shell's centre is the mean energy of the middle 80% of its filled states, over all its element's atoms, and its marks are the means around their 10% and 90% points. Its count includes its share of the bonds, so a formally empty shell has one too.", "Energies are from the Fermi level, and states are counted down to −12 eV, or −17 for La 5d and Si 3p. A shell may have gaps between its marks, so its centre is a mean and needn't be a level. Weight in a distant band can pull a mark far out, and the centre too.", "Densities of states are of both spins, and are converged to about 5%, except beside narrow peaks and in dips. Those at the Fermi level are averaged over about 0.1 eV, so beside a steep edge they take in its tail.", "The rest of the states lies in shells that aren't named, such as most elements' outer s, or in no orbital, as between the atoms. Most metals' empty p shells aren't projected on, so their neighbours' counts and shares take in part of that weight.", "The empty d shell of Ca is projected on for the shares, and not for the counts.", "The d shells of Ca and La are wide enough to take in part of the neighbours' states, so their weight in the filled states and at the Fermi level can be too high.", "The f shell of La is empty in the free atom, so its count is mixed in from other states, and its weight in the filled states and at the Fermi level depends much on the projection."], "structure": {"cell": {"a": 4.38, "c": 13.526}, "sites": [["Ca", "1a", 0, 0, 0], ["La", "1c", 0.5, 0.5, 0.5], ["La", "2g", 0, 0.5, 0.2474], ["Si", "2e", 0, 0, 0.4142], ["Si", "2f", 0.5, 0.5, 0.0852], ["Si", "2g", 0, 0.5, 0.6658], ["Si", "2g", 0, 0.5, 0.8371]], "relaxed_in": "r²SCAN", "starting_structure": "a calculated one from the Materials Project"}, "values": {"filled_shells": {"La 5d": {"electrons_per_atom": 2.3, "centre_eV": -2.84, "lower_mark_eV": -8.5, "upper_mark_eV": -0.6}, "La 4f": {"electrons_per_atom": 0.2, "centre_eV": -1.64, "lower_mark_eV": -5.8, "upper_mark_eV": -0.2}, "Si 3p": {"electrons_per_atom": 2.9, "centre_eV": -3.82, "lower_mark_eV": -8.1, "upper_mark_eV": -1.3}}, "states_at_the_fermi_level_per_eV_per_atom": 0.38, "mean_states_per_eV_per_atom_in_ranges_from_the_fermi_level": {"−1.5 to 0 eV": 0.3, "−0.3 to 0 eV": 0.35, "0 to 0.3 eV": 0.41, "0 to 1.5 eV": 0.6}, "shares_at_the_fermi_level_percent": {"Si 3p": 33, "La 5d": 32, "La 4f": 9, "Ca 3d": 6, "the rest": 20}, "states_at_the_fermi_level_per_eV_per_atom_of_its_element": {"Ca 3d": 0.29, "La 5d": 0.48, "La 4f": 0.14, "Si 3p": 0.19}}, "ground_state": {"method": "r²SCAN", "program": "our DFT code", "energy_above_hull_meV_per_atom": 3, "magnetic_order": "none"}, "notes_on_the_results": {"notes": ["Within 1.5 eV of the Fermi level the density of states, per eV and atom and averaged over about 0.1 eV, is highest (0.92) at +1.15 eV. Within 1.5 eV of the Fermi level it is lowest (0.22) at −0.60 eV."]}, "run_times": {"this_property": ["Our DFT code, r²SCAN single point with density of states, 2 runs (12 atoms, 192 k-points, 1,125-point k-mesh for the density of states): 25 to 27 s each on 16 vCPUs (AMD EPYC).", "Of these, the runs added for the analysis of the shells (methods run: r²SCAN) used 7.2 vCPU-minutes.", "Of these, the runs added for the analysis of the Fermi level (methods run: r²SCAN) used 6.7 vCPU-minutes.", "A calculation may also rest on runs that weren't added for it."]}}